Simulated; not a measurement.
{"material": "amorphous Si₆₅Al₂₉Ti₆ oxide", "family": "silicate, aluminate and oxynitride glasses", "design": {"Al": 29, "Mg": 0, "Sr": 0, "La": 0, "Y": 0, "Sc": 0, "Ta": 0, "Ti": 6, "nitrogen": 0}, "nominal_atomic_percent": {"Si": 22.77, "Al": 10.16, "Ti": 2.1, "O": 64.97}, "method": "A learned potential (a NEP fitted to r²SCAN) cooled 16 melts of about 400 atoms from 3826 K at 7 K/ps in LAMMPS. Anions were kept from pairing in the melts, and any percentage of N in the name is of the anions. The densities and neighbours are the potential's, at 300 K, over the 16 that stayed amorphous. The mean coordination counts the anions around a cation, which lie within 2.4 Å of Al, 2.1 Å of Si and 2.55 Å of Ti. The neighbours are counted in the same way. The rest are means over small cells, which the potential quenched faster. r²SCAN in the DFT code relaxed the atoms without spin, in a cell whose volume the potential had set, and HSE06 was run on the result. A gap lies between a cell's highest filled and lowest empty levels at Γ, so tail and defect states count. The formation energy is from the elements' crystals and O₂ and N₂ molecules, with no correction. The quench is many orders of magnitude faster than any real melt's, and the glass has no hydrogen or pores, so a deposited film may be denser or lighter. This composition may crystallise or unmix when it is really melted.", "check_against_measurements": {"summary": "This method's density was compared with 56 measurements on bulk silicate, aluminate and oxynitride glasses, of which 23 were new after the potential's last refit. It was 4% low on average and 11% low at worst, in the only glass with Ta, and a change between two glasses was off by 3.7% (root mean square). Only one glass had Ti, and every one with nitrogen also had Mg, Sr, Sc, Y or La. The number density is the same quantity over the known mean mass, so it has the same errors. No deposited film was compared, and nor was any gap, formation energy or coordination number.", "properties": {"density": {"bar": "met", "least_change_taken_as_resolved": "8%"}, "number density": {"bar": "met", "least_change_taken_as_resolved": "8%"}}}, "density_g_per_cm3": {"mean": 2.354, "standard_error": 0.011}, "atoms_per_nm3": {"mean": 69.042, "standard_error": 0.328}, "mean_coordination": {"mean": 4.095, "standard_error": 0.006}, "formation_energy_ev_per_atom": {"mean": -2.965, "standard_error": 0.004}, "r2scan_gap_ev": {"mean": 3.45, "standard_error": 0.301}, "hse06_gap_ev": {"mean": 4.82, "standard_error": 0.297}, "each_glass_density_g_per_cm3": [2.267, 2.403, 2.391, 2.353, 2.313, 2.405, 2.349, 2.361, 2.326, 2.438, 2.359, 2.292, 2.373, 2.312, 2.374, 2.353], "neighbours": {"Al": {"O": {"number": 4.18, "distance_angstrom": 1.799}}, "Si": {"O": {"number": 4.003, "distance_angstrom": 1.628}}, "Ti": {"O": {"number": 4.687, "distance_angstrom": 1.924}}}, "small_cells": {"asked": 6, "relaxed": 6, "with_hse06": 6, "whose_relaxation_ended_early": 0, "with_crystalline_order": 0}, "run_times": ["a learned potential's quench at 7 K/ps in LAMMPS, 4 melts to a run, 4 runs (397 to 402 atoms): 3,678 to 3,863 s each on 4 vCPUs (AMD EPYC).", "a learned potential's quench of 6 small cells in LAMMPS (80 atoms): 198 s on 4 vCPUs (AMD EPYC).", "r²SCAN relaxation, 6 runs (80 atoms): 28 to 82 s each on 16 vCPUs (AMD EPYC, Intel Xeon).", "r²SCAN single point, 6 runs (80 atoms): 6 to 51 s each on 16 vCPUs (AMD EPYC, Intel Xeon).", "HSE06 single point, 6 runs (80 atoms): 12 to 36 s each on 16 vCPUs (AMD EPYC, Intel Xeon)."]}